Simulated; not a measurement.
{"material": "amorphous SiO₂/largely crystalline HfO₂ with an oxide layer of 50% Po and 50% Ta", "family": "dipole layers between amorphous silica and largely crystalline hafnia", "design": {"dopant": "Po", "codopant": "Ta", "share": 50}, "added_cations_1e14_per_cm2": {"Po": 3.63, "Ta": 3.63}, "method": "Learned potentials made this structure. NEP89 quenched the two films, and PET-MAD relaxed them, and then, with every mass set to 25 u, melted the middle of the stack at 5000 K, held it at 3200 K for 4.5 ps, cooled it to 1400 K in 9 ps and then to 100 K, and relaxed it. r²SCAN at 500 eV (PAW, Γ point, dipole correction) then relaxed it for up to 12 steps, towards 0.12 eV/Å. Atoms tagged 0 stayed where the potentials put them, and those tagged 2 moved as one body. The undoped stacks' and crystalline oxides' values were calculated beforehand in the DFT code, with the same PAW files. A threshold shift is the vacuum step of a blank, which is the same stack with a layer of HfO₂, less this stack's.", "check_against_measurements": "This method missed its check: for six elements, differences between mean shifts were 0.32 V off, where 0.25 was allowed and predicting no change gives 0.44. That supports a large change's direction, and not its size. The other quantities are unchecked. No measured shift was compared for Po.", "limits": "There is no silicon channel, gate metal or fixed charge, and the layer was put at the interface by hand. The potentials have no explicit long-range electrostatics. PET-MAD's energies favour large dipoles more than r²SCAN's do, so it probably exaggerates differences between layers. The slab's free faces can set its gap. The melt's height is fixed by an assumed volume for each oxide, which the added thickness mostly repeats.", "note": "This is one small glass. Its step scatters from glass to glass by 0.6 to 1.2 V, depending on the layer, so only the mean of many is a prediction. A state's shares are as the DFT code divides it among the atoms, and another division would give other shares.", "zero_of_the_shifts": "The blank only adds HfO₂ to HfO₂, which should shift nothing, yet its vacuum step lies 0.26 ± 0.05 V from that of the stack with no layer, for an unknown cause. So the zero of these shifts is unsure by about that much, and those from the blank were mostly more negative than the measured ones.", "threshold_shift_of_all_cells_V": {"mean": -0.796, "standard_error": 0.076, "cells": 125, "mean_from_the_stack_with_no_layer": -0.512}, "r2SCAN": {"vacuum_step_hafnia_less_silica_eV": -0.197, "slab_gap_eV": 3.328, "highest_filled_state_shares": {"Si": 0.0, "O": 0.94, "Hf": 0.06, "Ta": 0.0, "Po": 0.0}, "lowest_empty_state_shares": {"Si": 0.01, "O": 0.41, "Hf": 0.03, "Ta": 0.26, "Po": 0.3}, "threshold_shift_V": -1.05, "largest_force_left_eV_per_angstrom": 0.931, "dopants": {"Po": {"effective_coordination_number": 3.33, "oxygen_bond_angstrom": 2.043, "share_of_its_oxygens_on_Si": 0.17, "share_of_its_oxygens_on_Hf": 0.5}, "Ta": {"effective_coordination_number": 5.34, "oxygen_bond_angstrom": 1.965, "share_of_its_oxygens_on_Si": 0.0, "share_of_its_oxygens_on_Hf": 0.65}}, "Si_O_Si_bridges": 47, "oxygens_on_one_Si": 2, "O_O_bonds": 0}, "structure_from_the_learned_potentials": {"cell_angstrom": [10.5, 10.5, 30.0], "elements": "Si O O O O O O Si O Si O O Si O Si Si O O O O O O O Si O Si Si Si O Si O O Si O Si O O O Si Si O O O O O O Si Si O O O O O O Si Si O O O O O Si Si O O O O Si O Si O Si Hf O O Hf O O Hf Hf Hf O O Hf O O Hf O O O O O O Hf Hf O O Hf O O O O O O O O Hf O O Hf O O Hf Hf O O Hf O O O O O O Hf O Hf O O O Hf O O O Hf Hf Hf Hf O O O O O Hf Hf O Ta Po O O O O O O O O O O Po O O Po O Ta Po O O O Ta Ta O", "tags": "11101010101011101001100101010110001111101001011000011100110100110100000121111222111222112121221211121112111222122122121122212111121221212121222211111111111111111111111111", "positions_angstrom": [[8.424, 3.515, 11.83], [2.83, 10.18, 11.469], [4.66, 7.835, 17.706], [4.388, 4.452, 6.273], [3.356, 5.987, 12.972], [7.135, 4.186, 6.206], [1.984, 2.177, 11.959], [8.097, 5.47, 6.582], [7.367, 2.334, 12.214], [2.338, 1.19, 6.017], [6.367, 1.296, 10.029], [5.652, 2.505, 7.65], [4.898, 7.727, 9.756], [7.365, 6.57, 10.104], [9.516, 6.014, 13.159], [0.326, 8.301, 8.642], [7.973, 8.558, 11.686], [5.387, 7.601, 8.251], [7.51, 8.94, 7.184], [6.412, 10.423, 12.439], [9.766, 1.704, 14.759], [2.685, 3.723, 7.985], [7.8, 0.941, 7.775], [0.975, 3.245, 11.176], [9.202, 10.196, 5.629], [6.215, 1.333, 11.653], [0.176, 9.542, 5.96], [1.829, 6.069, 12.381], [9.549, 5.746, 5.881], [3.218, 1.277, 11.329], [9.574, 6.597, 11.625], [5.148, 8.707, 5.989], [6.307, 1.23, 8.422], [0.181, 9.492, 7.574], [2.346, 8.78, 10.756], [4.778, 6.414, 10.739], [9.399, 8.046, 9.413], [3.384, 8.251, 9.661], [7.371, 5.148, 9.315], [5.132, 10.328, 6.245], [1.011, 6.761, 16.342], [1.743, 5.409, 6.045], [5.978, 4.854, 8.487], [1.544, 4.767, 11.387], [0.517, 6.892, 7.852], [3.352, 1.712, 9.765], [4.877, 6.323, 12.372], [0.481, 6.482, 6.278], [0.49, 7.967, 5.492], [2.345, 2.781, 5.56], [3.814, 0.568, 5.7], [5.717, 8.913, 10.478], [1.096, 9.083, 9.818], [9.954, 2.922, 11.651], [2.765, 4.144, 6.415], [6.256, 7.944, 6.92], [7.85, 4.052, 10.402], [5.595, 7.749, 12.801], [8.501, 5.274, 8.157], [8.363, 3.625, 17.161], [6.557, 0.323, 5.582], [7.849, 10.387, 6.513], [6.406, 8.888, 11.941], [8.33, 1.052, 16.98], [1.267, 0.123, 5.388], [0.995, 2.784, 9.626], [5.297, 0.058, 7.871], [2.272, 2.344, 8.731], [1.971, 1.234, 7.601], [5.749, 4.013, 7.096], [7.004, 6.656, 6.302], [8.61, 7.467, 10.671], [9.984, 2.198, 24.177], [4.627, 7.639, 20.559], [7.202, 3.93, 20.905], [0.39, 5.793, 20.527], [9.64, 9.422, 18.698], [3.586, 3.947, 24.604], [2.144, 7.446, 23.082], [4.735, 5.695, 24.17], [5.674, 6.031, 17.289], [2.05, 0.404, 14.361], [4.108, 9.166, 15.241], [9.983, 5.698, 24.185], [5.984, 5.696, 22.585], [6.026, 0.445, 24.551], [0.448, 2.196, 20.511], [1.87, 3.986, 20.919], [8.835, 7.449, 24.612], [5.687, 5.002, 12.86], [8.838, 0.454, 24.612], [1.832, 0.499, 20.927], [8.836, 3.946, 24.607], [4.733, 9.193, 24.175], [0.369, 9.182, 20.354], [0.734, 9.191, 22.6], [9.807, 0.48, 20.649], [5.856, 5.691, 20.531], [9.656, 2.235, 18.796], [0.778, 3.949, 24.55], [9.744, 3.964, 20.654], [2.694, 4.396, 17.291], [4.41, 5.656, 18.988], [3.262, 9.194, 22.788], [9.93, 5.21, 18.556], [4.613, 0.217, 20.415], [5.513, 9.512, 16.673], [8.514, 2.199, 22.788], [0.778, 0.448, 24.55], [7.4, 7.448, 23.078], [1.8, 5.88, 19.021], [3.586, 7.446, 24.602], [9.985, 9.197, 24.187], [3.176, 3.918, 19.274], [8.513, 9.2, 22.801], [3.258, 5.696, 22.786], [6.022, 9.146, 20.474], [0.741, 2.197, 22.594], [4.672, 3.947, 20.779], [7.162, 0.45, 20.883], [0.732, 5.701, 22.598], [3.265, 2.195, 22.793], [6.027, 3.953, 24.55], [5.714, 2.174, 20.465], [3.587, 0.444, 24.606], [3.155, 7.438, 19.283], [1.809, 2.276, 19.028], [5.059, 5.948, 15.369], [7.022, 5.332, 18.872], [7.401, 0.449, 23.084], [1.935, 7.391, 20.981], [8.512, 5.699, 22.797], [6.026, 7.442, 24.546], [8.405, 0.377, 19.046], [7.398, 3.949, 23.078], [3.018, 0.612, 19.213], [4.733, 2.196, 24.183], [7.073, 7.418, 20.963], [5.987, 2.202, 22.6], [9.906, 7.448, 20.561], [0.777, 7.448, 24.56], [5.987, 9.192, 22.593], [2.148, 3.946, 23.077], [2.15, 0.445, 23.079], [8.723, 6.881, 14.245], [10.031, 2.028, 16.669], [0.169, 0.364, 13.571], [4.294, 2.244, 18.995], [8.671, 4.623, 12.981], [6.692, 3.083, 14.864], [4.642, 1.702, 11.998], [6.683, 9.66, 18.604], [3.538, 10.463, 17.356], [0.288, 3.728, 16.272], [10.338, 9.257, 14.648], [2.046, 9.147, 19.047], [5.488, 3.92, 16.954], [2.258, 9.575, 15.992], [5.728, 0.995, 16.54], [0.85, 0.804, 16.875], [4.923, 4.116, 14.63], [0.633, 5.912, 13.474], [6.787, 2.494, 16.717], [8.771, 8.023, 15.976], [7.023, 2.369, 18.889], [7.173, 9.165, 15.561], [1.874, 7.59, 11.759], [8.428, 3.983, 19.131], [0.995, 5.21, 17.238], [7.391, 6.801, 16.811]]}, "structure_after_r2SCAN": {"cell_angstrom": [10.5, 10.5, 30.0], "elements": "Si O O O O O O Si O Si O O Si O Si Si O O O O O O O Si O Si Si Si O Si O O Si O Si O O O Si Si O O O O O O Si Si O O O O O O Si Si O O O O O Si Si O O O O Si O Si O Si Hf O O Hf O O Hf Hf Hf O O Hf O O Hf O O O O O O Hf Hf O O Hf O O O O O O O O Hf O O Hf O O Hf Hf O O Hf O O O O O O Hf O Hf O O O Hf O O O Hf Hf Hf Hf O O O O O Hf Hf O Ta Po O O O O O O O O O O Po O O Po O Ta Po O O O Ta Ta O", "tags": "11101010101011101001100101010110001111101001011000011100110100110100000121111222111222112121221211121112111222122122121122212111121221212121222211111111111111111111111111", "positions_angstrom": [[8.444, 3.525, 11.824], [2.828, 10.205, 11.439], [4.774, 7.981, 17.432], [4.388, 4.452, 6.273], [3.397, 5.96, 12.948], [7.135, 4.186, 6.206], [2.015, 2.204, 11.941], [8.097, 5.47, 6.582], [7.416, 2.312, 12.185], [2.338, 1.19, 6.017], [6.376, 1.288, 10.022], [5.652, 2.505, 7.65], [4.895, 7.724, 9.751], [7.38, 6.556, 10.117], [9.572, 6.024, 13.136], [0.326, 8.301, 8.642], [7.991, 8.567, 11.667], [5.387, 7.601, 8.251], [7.51, 8.94, 7.184], [6.402, 10.41, 12.416], [10.143, 1.852, 14.592], [2.685, 3.723, 7.985], [7.8, 0.941, 7.775], [0.998, 3.272, 11.156], [9.202, 10.196, 5.629], [6.241, 1.327, 11.647], [0.176, 9.542, 5.96], [1.885, 6.062, 12.347], [9.549, 5.746, 5.881], [3.253, 1.297, 11.318], [9.618, 6.626, 11.607], [5.148, 8.707, 5.989], [6.307, 1.23, 8.422], [0.181, 9.492, 7.574], [2.364, 8.789, 10.74], [4.765, 6.403, 10.708], [9.388, 8.052, 9.39], [3.39, 8.273, 9.634], [7.375, 5.142, 9.318], [5.132, 10.328, 6.245], [1.44, 6.922, 16.137], [1.743, 5.409, 6.045], [5.978, 4.854, 8.487], [1.591, 4.785, 11.322], [0.517, 6.892, 7.852], [3.367, 1.728, 9.753], [4.918, 6.267, 12.336], [0.481, 6.482, 6.278], [0.49, 7.967, 5.492], [2.345, 2.781, 5.56], [3.814, 0.568, 5.7], [5.721, 8.899, 10.476], [1.092, 9.068, 9.826], [9.988, 2.962, 11.649], [2.765, 4.144, 6.415], [6.256, 7.944, 6.92], [7.87, 4.041, 10.387], [5.655, 7.684, 12.764], [8.501, 5.274, 8.157], [8.734, 3.754, 16.926], [6.557, 0.323, 5.582], [7.849, 10.387, 6.513], [6.422, 8.87, 11.936], [8.734, 1.193, 16.814], [1.267, 0.123, 5.388], [0.994, 2.772, 9.619], [5.297, 0.058, 7.871], [2.272, 2.344, 8.731], [1.971, 1.234, 7.601], [5.749, 4.013, 7.096], [7.004, 6.656, 6.302], [8.624, 7.47, 10.662], [10.386, 2.366, 23.974], [5.019, 7.833, 20.307], [7.616, 4.129, 20.679], [0.765, 5.954, 20.336], [10.002, 9.561, 18.519], [3.988, 4.115, 24.4], [2.545, 7.614, 22.879], [5.136, 5.863, 23.967], [5.855, 6.16, 17.099], [2.35, 0.447, 14.215], [4.554, 9.361, 15.025], [10.384, 5.866, 23.982], [6.386, 5.864, 22.382], [6.428, 0.613, 24.348], [0.839, 2.368, 20.317], [2.264, 4.149, 20.715], [9.236, 7.617, 24.409], [5.693, 4.908, 12.755], [9.239, 0.622, 24.409], [2.224, 0.667, 20.721], [9.237, 4.114, 24.404], [5.134, 9.361, 23.972], [0.753, 9.336, 20.168], [1.135, 9.359, 22.397], [10.201, 0.648, 20.455], [6.279, 5.87, 20.32], [10.037, 2.408, 18.608], [1.179, 4.117, 24.347], [10.128, 4.136, 20.437], [3.14, 4.591, 17.073], [4.765, 5.831, 18.844], [3.663, 9.362, 22.585], [10.296, 5.379, 18.321], [5.003, 0.376, 20.217], [6.01, 9.552, 16.475], [8.915, 2.367, 22.585], [1.179, 0.616, 24.347], [7.801, 7.616, 22.875], [2.166, 6.025, 18.819], [3.987, 7.614, 24.399], [10.386, 9.365, 23.984], [3.577, 4.065, 19.094], [8.914, 9.368, 22.598], [3.66, 5.864, 22.584], [6.405, 9.309, 20.284], [1.142, 2.365, 22.391], [5.08, 4.102, 20.568], [7.559, 0.615, 20.671], [1.134, 5.869, 22.395], [3.666, 2.363, 22.59], [6.428, 4.121, 24.347], [6.1, 2.32, 20.272], [3.988, 0.612, 24.403], [3.497, 7.605, 19.082], [2.192, 2.443, 18.817], [5.296, 5.971, 15.187], [7.394, 5.5, 18.599], [7.802, 0.617, 22.881], [2.304, 7.569, 20.78], [8.913, 5.867, 22.594], [6.427, 7.61, 24.343], [8.798, 0.536, 18.869], [7.799, 4.117, 22.875], [3.402, 0.772, 19.02], [5.134, 2.364, 23.98], [7.464, 7.574, 20.748], [6.388, 2.37, 22.397], [10.285, 7.604, 20.382], [1.178, 7.616, 24.357], [6.389, 9.36, 22.39], [2.55, 4.114, 22.874], [2.551, 0.613, 22.876], [8.857, 6.908, 14.264], [10.44, 2.168, 16.516], [0.482, 0.438, 13.491], [4.681, 2.389, 18.81], [8.682, 4.664, 12.949], [6.899, 3.17, 14.713], [4.671, 1.722, 11.987], [7.053, 9.786, 18.401], [3.944, 10.64, 17.144], [0.716, 3.864, 16.101], [10.592, 9.342, 14.55], [2.403, 9.324, 18.828], [5.834, 4.014, 16.849], [2.761, 9.677, 15.872], [6.154, 1.061, 16.406], [1.217, 0.906, 16.695], [5.092, 4.099, 14.603], [0.685, 5.878, 13.426], [7.153, 2.606, 16.557], [9.056, 8.222, 15.831], [7.414, 2.527, 18.703], [7.643, 9.52, 15.211], [1.928, 7.599, 11.757], [8.81, 4.159, 18.918], [1.41, 5.378, 17.031], [7.257, 7.49, 16.708]]}, "run_times": ["melt and quench of 2 cells with the learned potential PET-MAD, 64 runs (170 atoms): 2,126 to 9,686 s each on 4 vCPUs (AMD EPYC, Intel Xeon).", "r²SCAN relaxation, 126 runs (170 atoms): 477 to 2,727 s each on 16 vCPUs (AMD EPYC, Intel Xeon).", "HSE06 single point, 4 runs (170 atoms): 732 to 1,342 s each on 16 vCPUs (AMD EPYC, Intel Xeon)."]}